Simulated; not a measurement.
{"formula": "CsTlAsH", "space_group": "P3m1", "property": "band gap", "method": {"name": "HSE06, without phonons or spin–orbit coupling, but for the values that name the coupling", "program": "dft", "known_error": "In our tests on 150 semiconductors to which it gave 1 to 4 eV, HSE06 missed the measured gap by 0.3 eV on average, and was up to about 1 eV too narrow in ionic ones."}, "notes": ["The change that spin–orbit coupling makes to the gap is from HSE06 made self-consistent with it.", "In our tests on 16 gaps under 4 eV, HSE06 with the coupling was 0.2 eV narrower than measured on average, and it can be 1 eV narrower in an ionic crystal."], "structure": {"cell": {"a": 4.824, "c": 6.148}, "sites": [["Cs", "1a", 0, 0, 0], ["Tl", "1b", "1/3", "2/3", 0.4344], ["As", "1c", "2/3", "1/3", 0.6178], ["H", "1c", "2/3", "1/3", 0.8695]], "relaxed_in": "r²SCAN+rVV10", "starting_structure": "a calculated one from the Alexandria database"}, "values": {"band_gap_eV": 1.25, "gap_type": "indirect", "valence_top_at": "H", "conduction_bottom_at": "A", "least_direct_gap_eV": 1.68, "least_direct_gap_at": "A", "band_gap_with_spin_orbit_eV": 1.19, "least_direct_gap_with_spin_orbit_eV": 1.47}, "ground_state": {"method": "r²SCAN+rVV10", "program": "dft", "energy_above_hull_meV_per_atom": 70, "band_gap_eV": 1.03, "band_gap_with_spin_orbit_eV": 0.99, "magnetic_order": "none"}, "run_times": {"this_property": ["HSE06 single point with band energies, 2 runs (4 atoms): 10 s (36 k-points, bands at 2 k-points) and 24 s (144 k-points, bands at 1 k-point) on 16 vCPUs (Intel Xeon).", "HSE06+SOC single point with band energies (4 atoms, 36 k-points, bands at 2 k-points): 26 s on 16 vCPUs (AMD EPYC).", "Together these used 16 vCPU-minutes."]}}